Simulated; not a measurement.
{"formula": "TiVSb", "space_group": "I4/mmm", "property": "magnetic ground state among collinear orders", "method": {"name": "r²SCAN", "program": "dft", "known_error": "On metals of V to Ni other than oxides and halides in our tests, it told rightly whether a magnet has a net moment or is an antiferromagnet in 82 of 96, made strong magnets' net moments 14% too large on average, and gave moments to 13 of 22 that have no magnetic order. Its competing phases and elements may have used any of our builds. Put on one zero, their energies agreed within 0.13 meV per atom in nine of ten, but about one magnetic run in fifty ended in another state."}, "notes": ["The moments are spins alone, and a site's is that within a sphere whose radius is about 0.4 of its atom's shortest bond.", "The values with spin–orbit coupling rest on a further run, with no atom moved and the spins started along c. All the others leave it out.", "Plain r²SCAN's moments in the antiferromagnetic metals that we tested were about right where the measured ones are large, but 1 to 2 μB too high where those are about 2 μB or less. Plain r²SCAN also gives moments, small or large, to many metals that have no magnetic order."], "caution": "Some of these results are doubtful; see the notes after them.", "structure": {"cell": {"a": 3.942, "c": 13.819}, "sites": [["Ti", "4e", 0, 0, 0.1572], ["V", "4c", 0, 0.5, 0], ["Sb", "4e", 0, 0, 0.3596]], "relaxed_in": "r²SCAN", "starting_structure": "a calculated one from the Alexandria database"}, "values": {"magnetic_order": "antiferromagnetic", "kind_of_order_is_decided_in_this_method": true, "net_moment_μB_per_formula_unit": 0.0, "site_moments_μB": {"V": [1.02, -1.02]}, "with_spin_orbit": {"sizes_of_spin_moments_μB": {"V": 1.03}}, "without_it_on_the_same_k_points": {"sizes_of_spin_moments_μB": {"V": 1.03}}, "list_of_orders": [{"order": "the ground state's order (spins opposed in all of the V–V pairs at 2.79 Å and all at 6.85 Å)", "energy_meV_per_magnetic_atom": -10.2}, {"order": "spins opposed in all of the V–V pairs at 2.79 Å and none at 6.85 Å (0.8 μB on V)", "energy_meV_per_magnetic_atom": -1.9}, {"order": "no moments", "energy_meV_per_magnetic_atom": 0}]}, "ground_state": {"method": "r²SCAN", "program": "dft", "energy_above_hull_meV_per_atom": 15}, "notes_on_the_results": {"notes": ["By their coarse meshes of k-points, the list's energies can be several meV off.", "Spins are opposed in all of the V–V pairs at 2.79 Å and in none at 3.94 Å. The spins form alternating (101) layers, 1.9 Å apart. Only some starts reach its moments, and DFT often gives such a metal moments that the real one lacks, so this one's may not be real.", "This is the lowest state found from ten collinear starts. The list's distances and energies, per V, are from rougher runs with fewer k-points, on the structure relaxed from parallel spins. With the two compared states relaxed and with the full k-points, this state lies 13.7 meV per V below the state without moments."]}}